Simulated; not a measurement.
{"formula": "SnO2", "space_group": "Pbcn", "property": "point defect", "of": {"defect": "interstitial H"}, "method": {"name": "r²SCAN supercell at one k-point, searched from several starting structures in PBEsol, corrected for its size, and set against HSE06's band edges", "program": "VASP 6.6.1, with our DFT code for the band edges and the permittivity, and pydefect 0.10.1 for the correction", "known_error": "Hydrogen's levels were 0.07 eV from measured ones on average in eight semiconductors, though in wide gaps it came out deep where a shallow state is also seen; formation energies were 0.5 eV off for Schottky and Frenkel pairs, nearly all in halides, and a like calculation of neutral oxygen vacancies was 0.8 eV off."}, "notes": ["Charges from +1 to −1 were calculated, in a supercell of 96 atoms whose images lie 11.1 Å apart. There, at one mean-value k-point, away from Γ, VASP relaxed ten defect structures with PBEsol, and then, with r²SCAN, the best at each charge that the defect held. A relaxation stops, often at its first step in the second functional, once it is predicted to gain under 4 meV more in the first or 8 meV in the second, and that gain is counted. One that runs out of steps may have up to 50 meV left. The size correction (after Kumagai and Oba) uses a static permittivity of 11.4 to 12.0 by axis.", "The remaining notes are on the crystal's structure and ground state.", "The gap of an oxide of Zn, Cd, In or tetravalent Sn in r²SCAN is often half the real one."], "caution": "Some of these results are doubtful; see the notes after them.", "values": {"host_band_gap_eV": 3.13, "stable_charges": [1, 0], "transition_levels": [{"charges": "+1/0", "above_valence_band_eV": 3.11, "below_conduction_band_eV": 0.02, "kind": "shallow donor"}], "formation_energy_with_fermi_level_at_valence_band_top_eV": {"+1": -2.47, "0": 0.64}, "formation_energy_with_fermi_level_in_mid_gap_eV": -0.9, "growth_for_these_energies": {"favours_the_defect": "most", "chemical_potentials_from_elements_at_0_K_eV": {"H": -0.71}, "in_equilibrium_with": ["H₂ gas at 1000 K and 1 bar"]}}, "structure": {"cell": {"a": 4.731, "b": 5.745, "c": 5.239}, "sites": [["Sn", "4c", 0, 0.1651, 0.25], ["O", "8d", 0.2298, 0.1077, 0.5789]], "relaxed_in": "r²SCAN", "starting_structure": "a calculated one from the Open Quantum Materials Database"}, "ground_state": {"method": "r²SCAN", "program": "our DFT code", "energy_above_hull_meV_per_atom": 17, "magnetic_order": "none"}, "notes_on_the_results": {"notes": ["Aligned by the mean electrostatic potential, HSE06's valence-band top lies 0.89 eV below r²SCAN's, and its conduction-band bottom 0.14 eV above r²SCAN's, whose gap is 2.10 eV with the supercell's settings. These values leave out spin–orbit coupling, which hardly changes the ground state's gap. Unless it is said below, a deep level stays put while those edges move, so its depth changes by that edge's shift.", "The level (+1/0) is shallow: no deeper state of its electron was found by a search that began in PBEsol, and a hydrogen-like model with a calculated band mass of 0.21 free-electron masses binds it by roughly 0.022 eV.", "At a charge of +1, it has 1 O at 1.08 Å.", "H₂ is taken as no richer than at 1000 K and 1 bar, and all else is at 0 K. Steam and hydrogen's other gaseous compounds are counted only as solids at 0 K, so in a crystal that hydrogen reduces easily the true formation energy is higher. With the Fermi level less than 2.47 eV above the valence-band top its energy is below zero, so it would form until it had pushed the Fermi level back.", "Only the nearest neighbours are listed, so longer bonds may be left out. HSE06 often makes so wide a gap too narrow, by a few tenths of an eV or, in the widest, by over 2 eV, so levels may lie further from one edge or both than is given, and one just inside the true gap may be missed. The edges' error also passes into the formation energies of charged states, and of those with a shallow or localised carrier.", "The remaining notes are on the crystal's structure and ground state.", "The crystal lies 17 meV per atom above another structure of this formula, one from the Materials Project in space group P4_2/mnm."]}, "run_times": {"this_property": ["Our DFT code, r²SCAN single point (12 atoms, 72 k-points): 7 s on 4 vCPUs (Intel Xeon Platinum 8488C).", "Our DFT code, HSE06 single point with band energies (12 atoms, 64 k-points, bands at 2 k-points): 21 s on 16 vCPUs (Intel Xeon 6975P-C).", "Our DFT code, r²SCAN single point with band energies (12 atoms, 128 k-points, bands at 4 k-points): 5 s on 4 vCPUs (AMD EPYC).", "Our DFT code, r²SCAN DFPT Γ-point phonons, permittivity and Born charges with their ground state (12 atoms, 120 k-points, further k-points of its own for the field's response): 2.6 min on 4 vCPUs (Intel Xeon 6975P-C).", "pydefect, finite-size charge corrections, 10 runs: 2 to 3 s each on 4 vCPUs (Intel Xeon), summing to 24 s.", "Its runs, timed or not, include those on the perfect crystal, and any on an element, but not those behind its hull of competing phases."]}}